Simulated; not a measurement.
{"formula": "Rb3Ce2AcSe6", "space_group": "C2/m", "property": "Bader charges", "method": {"name": "r²SCAN+rVV10, with Bader's analysis of the density", "program": "our DFT code", "known_error": "In our tests on over 100 crystals, our DFT code's and VASP's mean charges of an element differed by 0.01 e in the median, and by about 0.3 e at most, in perchlorates, where our DFT code's match a calculation with all the electrons."}, "notes": ["A Bader charge is not an oxidation state: in a salt it's usually smaller, and in an alloy it also counts how the atoms share the space.", "Our own script averages the atoms' charges, and gives any maximum of the density on a bond between two like atoms of a non-metal or metalloid to those atoms.", "The values leave out spin–orbit coupling.", "The remaining notes are on the crystal's structure and ground state.", "r²SCAN leaves the 4f electron of trivalent Ce at the Fermi level, which can make an insulator a metal. A partly filled 4f shell has several states in r²SCAN, and a calculation can end in one that is up to 0.1 eV per atom above the lowest.", "r²SCAN+rVV10 can choose the wrong magnetic order, or give one to a crystal that really has none."], "caution": "The crystal's structure or ground state is in some doubt; see the notes after the results.", "values": {"mean_charges_e": {"Rb": 0.79, "Ce": 1.83, "Ac": 2.0, "Se": -1.34}, "mean_basin_volumes_Å3": {"Rb": 29.2, "Ce": 21.8, "Ac": 26.0, "Se": 41.6}}, "structure": {"cell": {"a": 7.717, "b": 13.368, "c": 8.298, "beta": 108.1}, "sites": [["Rb", "2a", 0, 0, 0], ["Rb", "4g", 0, 0.3349, 0], ["Ce", "4h", 0, 0.1668, 0.5], ["Ac", "2d", 0, 0.5, 0.5], ["Se", "4i", 0.2254, 0, 0.7055], ["Se", "8j", 0.2403, 0.3284, 0.7056]], "relaxed_in": "r²SCAN+rVV10", "starting_structure": "a calculated one from the Alexandria database"}, "ground_state": {"method": "r²SCAN+rVV10", "program": "our DFT code", "energy_above_hull_meV_per_atom": 3, "magnetic_order": "antiferromagnetic"}, "notes_on_the_results": {"notes": ["The remaining notes are on the crystal's structure and ground state.", "Beside the open 4f shell of trivalent Ce, the gap in r²SCAN+rVV10 usually opens at the 4f levels, and one of this size was typically a third of HSE06's in our tests."]}, "run_times": {"this_property": ["Our DFT code, r²SCAN+rVV10 single point with Bader charges (12 atoms, 100 k-points, spin-polarised): 1.9 min on 16 vCPUs (Intel Xeon)."]}}